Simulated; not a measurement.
{"material": "amorphous In₇₁Al₂₂Zn₇ oxide", "nominal_atomic_percent": {"Al": 8.92, "In": 28.8, "O": 59.43, "Zn": 2.84}, "how_its_cells_were_made": "The learned potential PET-MAD-S 1.6 cooled 6 melts of about 101 atoms (starting temperature 3500 to 3900 K) at 76 to 85 K/ps, with its pressure corrected to DFT's, to 45% of their starting temperature, and then to 300 K in a few ps. VASP, in r²SCAN+rVV10 without spin, then relaxed each glass's atoms and volume at 0 K. Springs kept the hot anions from pairing. So fast a quench leaves more disorder than a real glass has, and the composition may really crystallise or unmix.", "cells": 6, "density": {"method": "The volume that VASP's r²SCAN+rVV10 gave after the learned potential's quench.", "known_error": "It was 4% from the measured density (root mean square) in 45 oxide glasses and dense films.", "g_per_cm3": 6.16}, "thermal_conductivity": {"method": "Calculated by the harmonic theory of Allen and Feldman, in r²SCAN+rVV10 without spin, by our plane-wave PAW DFT code. That relaxed each cell's atoms again at its volume, to 0.003 eV/Å, and found its force constants by perturbation theory, at 500 eV and Γ. They were interpolated to 4×4×4 wavevectors, with the long-ranged forces of the Born charges. A mode's diffusivity sums its couplings to the others by the heat flux, and we gave that sum's delta function a Gaussian's standard deviation of 1.1 meV, which is four spacings of the lower half of the modes. The modes have Bose–Einstein statistics, and the structure is frozen at every temperature. Anharmonicity, the long free paths of sound waves, any electrons' heat and a film's interfaces are left out.", "known_error": "It usually reads low, and it failed its check on films. For about 55 bulk oxide glasses at room temperature, it gave a median 0.8 of the measured value, and 0.65 to 1.1 for eight in ten. About a quarter of those were measured as diffusivities, which we multiplied by our own heat capacities. For 19 oxide and nitride films the median was 0.8 too, but that range was 0.5 to 1.6, and it predicted the changes between one laboratory's films no better than assuming none. In–Zn and In–Ga–Zn oxides read 0.45 to 0.75, and no oxide of Hf or Zr could be checked. Other temperatures are nearly unchecked, and the cold values can be much lower still, as Si₃N₄'s was at 100 K.", "numerical_tests": "In tests on three to fourteen oxide cells each, other k-points, a higher cutoff or HSE06 moved the value at 300 K by under 2%. Twice the atoms moved Al₂O₃'s by 2%, and SiO₂'s by −1 ± 8%. VASP's force constants, with our own sum, agreed within 3% in two cells.", "cautions": ["Some of these results are doubtful; see the notes after them."], "at_300_k_w_per_m_k": 0.777, "its_standard_error_over_the_cells": 0.006, "by_cell_at_300_k_w_per_m_k": {"1": 0.776, "2": 0.773, "3": 0.775, "4": 0.765, "5": 0.771, "6": 0.805}, "thermal_diffusivity_at_300_k_mm2_per_s": 0.31, "by_temperature_w_per_m_k": {"100 K": 0.422, "150 K": 0.562, "200 K": 0.661, "250 K": 0.73, "300 K": 0.777, "400 K": 0.836, "500 K": 0.868, "600 K": 0.886}, "notes_on_the_results": {"cautions": ["In cell 6, some interpolated modes away from Γ are imaginary, and are left out."]}}, "minimum_thermal_conductivity": {"method": "Cahill and Pohl's formula, for comparison, with the speeds of sound from Voigt's averages of VASP's r²SCAN+rVV10 elastic constants. For those a learned potential proposed how the ions follow a strain.", "known_error": "For about 75 oxides and nitrides, the value at 300 K was a median 1.0 times the measured one, and 0.7 to 1.6 for eight in ten. Such cells' Young's moduli average about a fifth under the measured ones, so the speeds are probably a tenth low.", "longitudinal_and_transverse_speeds_km_per_s": [5.33, 2.66], "at_300_k_w_per_m_k": 0.96, "at_high_temperature_w_per_m_k": 1.1}, "thermodynamics": {"method": "Our harmonic sums over the same r²SCAN+rVV10 modes of our DFT code, at constant volume.", "known_error": "They weren't checked against measurements. They leave out anharmonicity, expansion, the glass transition and the configurational entropy.", "heat_capacity_j_per_g_k": {"100 K": 0.174, "150 K": 0.257, "200 K": 0.323, "250 K": 0.371, "300 K": 0.407, "400 K": 0.452, "500 K": 0.477, "600 K": 0.493}, "vibrational_entropy_at_300_k_j_per_k_and_mole_of_atoms": 20.6, "zero_point_energy_mev_per_atom": 66.3}, "vibrations": {"method": "Our sums over the same harmonic r²SCAN+rVV10 modes and Allen–Feldman diffusivities of our DFT code, with the cells pooled. A participation ratio is 1 where all atoms share a mode's energy equally.", "known_error": "They weren't checked against measurements. In four cells of various glasses, VASP's wavenumbers agreed within about 5 cm⁻¹ (root mean square). So small a cell describes the lowest band poorly, and overstates a localised mode's participation ratio.", "columns": ["per cent of the modes", "their mean diffusivity in mm²/s", "per cent of the conductivity at 300 K", "their mean participation ratio at Γ", "per cent of the infrared intensity at Γ, by the Born charges of every cell"], "by_wavenumber_per_cm": {"0 to 50": [1.6, 0.879, 6.0, 0.15, 0.3], "50 to 100": [8.6, 0.472, 17.0, 0.24, 1.4], "100 to 150": [11.0, 0.404, 18.2, 0.28, 2.4], "150 to 200": [9.4, 0.365, 13.7, 0.34, 4.1], "200 to 250": [7.7, 0.268, 7.9, 0.36, 5.2], "250 to 300": [6.4, 0.216, 5.1, 0.35, 7.7], "300 to 350": [7.0, 0.23, 5.6, 0.31, 8.5], "350 to 400": [7.1, 0.245, 5.6, 0.31, 9.6], "400 to 450": [7.0, 0.266, 5.6, 0.31, 12.6], "450 to 500": [6.7, 0.275, 5.1, 0.29, 12.4], "500 to 550": [6.2, 0.238, 3.7, 0.27, 8.2], "550 to 600": [5.9, 0.21, 2.9, 0.23, 7.5], "600 to 650": [4.7, 0.171, 1.7, 0.17, 4.4], "650 to 700": [3.9, 0.125, 0.9, 0.12, 4.6], "700 to 750": [2.8, 0.1, 0.5, 0.09, 4.1], "750 to 800": [2.1, 0.089, 0.3, 0.07, 3.3], "800 to 850": [1.2, 0.072, 0.1, 0.05, 2.7], "850 to 900": [0.6, 0.044, 0.0, 0.03, 1.2]}}, "dielectric_response": {"method": "Perturbation theory in r²SCAN+rVV10 by our DFT code, on a shifted 2×2×2 mesh, with the ions' part from the harmonic modes at Γ. One soft mode can dominate that part in a cell, so these are medians over every cell.", "known_error": "These weren't themselves checked against measurements. In 356 oxide cells both constants were a median 2% above those of a method in VASP, whose static constant erred by about 25% against measured oxides. That one was 1.6 to 1.8 times too high for five of nine films with much La or Zr, and only 0.4 to 0.6 of the four highest measured constants, those of Nb₂O₅, SrTa₂O₆, LaLuO₃ and a bismuth borate.", "electronic_dielectric_constant": 4.12, "static_dielectric_constant": 15.3, "mean_born_charges_e": {"Al": 2.8, "In": 3.23, "O": -2.09, "Zn": 2.1}}, "run_times": ["r²SCAN+rVV10 relaxation, perturbation theory with a field and Allen–Feldman sums in our DFT code, 6 runs (99 to 101 atoms): 525 to 774 s each on 16 vCPUs (AMD EPYC)."]}